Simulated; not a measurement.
{"material": "amorphous B₀.₉Sc₀.₁O₁.₂₉N₀.₁₄ on 4H-SiC", "family": "amorphous insulators on GaN and silicon carbide", "design": {"channel": "4H-SiC", "host": "B", "guest": "Sc", "share": 0.1, "nitrogen": 0.1}, "what": "band alignment of amorphous B₀.₉Sc₀.₁O₁.₂₉N₀.₁₄ on 4H-SiC(0001)", "method": "The line-up is the mean of 10 stacks in r²SCAN, and the insulator's edges are the median of 6 vibrating cells in dielectric-dependent PBE0. All were quenched with the learned potential PET-MAD. The channel's edges are HSE06's, with spin–orbit coupling. The code is our DFT code, but for the channel's lattice and spin–orbit shift and the permittivity, which are VASP's. The interfaces are abrupt, with no interlayer. A stack has a gap if r²SCAN gives it over 0.3 eV at its one k-point. The others are averaged in, and the barriers are unsound if they are the majority. The optical permittivity is from r²SCAN in VASP.", "check_against_measurements": {"summary": "Barriers for holes were compared with 18 photoemission values from three groups, mostly of simple oxides on GaN. A change of insulator within one group's values was 0.63 eV off, against 1.03 eV for predicting no change, but among the metal oxides alone it was hardly better than predicting no change. Barriers for electrons failed the same check (1.6 eV off, no better than no change), and oxynitrides, the interface's own dipole and the other properties are unchecked.", "properties": {"barrier for holes": {"bar": "missed, with an error in a change of 0.63 eV, where 0.5 was allowed and predicting no change gives 1.03", "least_change_taken_as_resolved": "0.65 eV"}}, "failed": {"barrier for electrons": "an error in a change of 1.63 eV, against a bar of 0.50 and 1.60 for predicting no change"}}, "known_limit": "Against 12 measured cases on GaN and SiC, ten of this method's conduction edges were within about 0.8 eV, as often high as low. MgO's was about 3 eV too low, and that of an oxide of Al and Ti 1.5 eV too high. So a change in the barrier for electrons between insulators was no better than predicting none.", "caveats": ["By our own rule, a cell is partly crystallised if its cations' strongest Bragg peak is over half a perfect crystal's. Glassy ones have 0.15 to 0.4 of it, and some lie between.", "The hybrid's gaps of these glasses can miss those of real films by about 2 eV either way. Silica's is 9.9 eV against a measured 8.9 (Afanas'ev and Stesmans, 2000), and MgO's barriers on GaN are 2.3 eV for holes and 0.1 for electrons, against a measured 1.2 and 2.8 (Supardan and colleagues, 2019)."], "percent_of_stacks_with_a_gap": 90.0, "channel_gap_ev": 3.137, "values": {"electron_barrier_ev": 3.354, "hole_barrier_ev": 2.211, "insulator_gap_ev": 8.702, "density_g_cm3": 1.875, "optical_permittivity": 2.273}, "standard_errors_of_sampling": {"electron_barrier_ev": 0.178, "hole_barrier_ev": 0.183, "insulator_gap_ev": 0.098, "density_g_cm3": 0.044, "optical_permittivity": 0.03}, "partly_crystallised_but_counted_with_the_rest": {"stacks": "0 of 10", "cells_of_the_glass": "0 of 6"}, "definitions": "The barrier for holes is the channel's valence edge less the insulator's, and that for electrons is the insulator's conduction edge less the channel's. By our own rule, the glass's valence edge passes over one filled level for every 20 anions, which in oxides usually puts it 0.2 to 0.7 eV under the highest, and with nitrogen can put it further. Its conduction edge passes over up to as many empty levels that are spread over fewer than ten atoms.", "run_times": ["r²SCAN and HSE06 on the channel's crystal in our DFT code (8 atoms): 8 s on 16 vCPUs (Intel Xeon).", "melt, quench and vibrations of the glass with PET-MAD, 6 runs (131 atoms): 1,774 to 3,692 s each on 4 vCPUs (AMD EPYC, Intel Xeon).", "r²SCAN relaxation of the glass in our DFT code, 6 runs (131 atoms): 337 to 833 s each on 16 vCPUs (AMD EPYC, Intel Xeon).", "levels of the glass in our DFT code, once with HSE06 and twice with dielectric-dependent PBE0, 6 runs (131 atoms): 321 to 393 s each on 16 vCPUs (AMD EPYC, Intel Xeon).", "melt and quench of the insulator on the channel with PET-MAD, 10 runs (301 atoms): 750 to 4,580 s each on 16 vCPUs (AMD EPYC, Intel Xeon).", "r²SCAN relaxation of the stack in our DFT code, 10 runs (397 atoms): 184 to 503 s each on 16 vCPUs (AMD EPYC, Intel Xeon)."]}